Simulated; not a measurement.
{"formula": "C9H5NO3", "space_group": "Pbcn", "property": "orbital make-up of the electronic states", "method": {"name": "r²SCAN+rVV10, with Löwdin's projections of the states", "program": "our DFT code", "known_error": "In our tests on 61 crystals, our DFT code and VASP agreed within 0.05 eV on a centre and 1 point on a share nine times in ten, but another choice of orbitals often changes a share by 10 to 60% of itself, and typically moves a centre by 0.1 eV, or by 0.3 for an early metal's d and 0.7 for a metal's p."}, "notes": ["Our DFT code projects the states on free atoms' orbitals, made orthogonal by Löwdin's method, and our own script averages over energy, so counts and shares are approximate.", "A shell's centre is the mean energy of the middle 80% of its filled states, over all its element's atoms, and its marks are the means around their 10% and 90% points. Its count includes its share of the bonds, so a formally empty shell has one too.", "What a shell has below the lowest energy that is counted, as in the 2s bands of N, O and F, is left out, so its count can be short.", "Energies are from the valence-band top, and states are counted down to −12 eV. A shell may have gaps between its marks, so its centre is a mean and needn't be a level. Weight in a distant band can pull a mark far out, and the centre too.", "The shares of the highest filled and the lowest empty state are means over any states that are degenerate with them. Those within 0.3 eV can differ, since a flatter band nearby can outweigh that state.", "The rest of the states lies in shells that aren't named, such as most elements' outer s, or in no orbital, as between the atoms."], "caution": "The crystal's structure or ground state is in some doubt; see the notes after the results.", "structure": {"cell": {"a": 5.107, "b": 18.603, "c": 7.81}, "sites": [["C", "4c", 0, 0.0323, 0.25], ["C", "4c", 0, 0.1432, 0.25], ["C", "4c", 0, 0.8103, 0.25], ["C", "8d", 0.1649, 0.0839, 0.1656], ["C", "8d", 0.192, 0.0781, 0.6644], ["C", "8d", 0.194, 0.1519, 0.6631], ["H", "4c", 0, 0.7521, 0.25], ["H", "8d", 0.1508, 0.3208, 0.0951], ["H", "8d", 0.1643, 0.4548, 0.0995], ["O", "4c", 0, 0.208, 0.25], ["O", "8d", 0.1482, 0.4173, 0.5677], ["N", "4c", 0, 0.9576, 0.25]], "relaxed_in": "r²SCAN+rVV10", "starting_structure": "a measured one from the Crystallography Open Database"}, "values": {"filled_shells": {"C 2p": {"electrons_per_atom": 2.4, "centre_eV": -5.82, "lower_mark_eV": -9.3, "upper_mark_eV": -2.1}, "H 1s": {"electrons_per_atom": 0.6, "centre_eV": -6.62, "lower_mark_eV": -9.7, "upper_mark_eV": -4.6}, "O 2p": {"electrons_per_atom": 4.6, "centre_eV": -4.12, "lower_mark_eV": -7.4, "upper_mark_eV": -0.6}, "N 2p": {"electrons_per_atom": 2.3, "centre_eV": -6.94, "lower_mark_eV": -9.7, "upper_mark_eV": -3.7}}, "shares_within_0.3_eV_of_the_valence_band_top_percent": {"O 2p": 69, "C 2p": 25, "the rest": 5}, "shares_within_0.3_eV_of_the_conduction_band_bottom_percent": {"C 2p": 75, "O 2p": 13, "N 2p": 9, "the rest": 3}, "shares_of_the_highest_filled_state_percent": {"O 2p": 70, "C 2p": 25, "the rest": 4}, "shares_of_the_lowest_empty_state_percent": {"C 2p": 75, "O 2p": 13, "N 2p": 8, "the rest": 3}}, "ground_state": {"method": "r²SCAN+rVV10", "program": "our DFT code", "energy_above_hull_meV_per_atom": 370, "magnetic_order": "none"}, "notes_on_the_results": {"notes": ["The remaining notes are on the crystal's structure and ground state.", "In our tests on crystals of molecules, so narrow a gap in r²SCAN+rVV10 was typically 25 to 40% narrower than HSE06's, which may itself be too narrow."]}, "run_times": {"this_property": ["Our DFT code, r²SCAN+rVV10 single point with density of states (72 atoms, 60 k-points, 231-point k-mesh for the density of states): 2.2 min on 16 vCPUs (Intel Xeon)."]}}